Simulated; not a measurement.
{"formula": "LaAg8In3", "space_group": "P3m1", "property": "plasma frequency and Fermi velocity", "method": {"name": "r²SCAN", "program": "The DFT code and BoltzTraP2 26.3.1", "known_error": "In our tests on 28 metals, its plasma frequencies missed the measured ones by 13% in the median and were mostly too high, most of all in the magnets Fe and FeSn, at 1.7 and 2.6 times the measured."}, "notes": ["BoltzTraP2 interpolated the bands from 724 irreducible k-points. The sums over the Fermi surface are at 300 K, without spin–orbit coupling. The plasma frequency is Drude's, unscreened. All electrons are taken to have one mean free path λ, which isn't calculated. Correlations that make electrons heavier are left out."], "structure": {"cell": {"a": 5.603, "c": 9.114}, "sites": [["La", "1a", 0, 0, 0], ["Ag", "1b", "1/3", "2/3", 0.0731], ["Ag", "1b", "1/3", "2/3", 0.5698], ["Ag", "3d", 0.1639, 0.8361, 0.3247], ["Ag", "3d", 0.5027, 0.4973, 0.8136], ["In", "1a", 0, 0, 0.6192], ["In", "1c", "2/3", "1/3", 0.1446], ["In", "1c", "2/3", "1/3", 0.5121]], "relaxed_in": "r²SCAN", "starting_structure": "a calculated one from the Alexandria database"}, "values": {"plasma_frequency_eV": 3.46, "rms_fermi_velocity_1e5_m_per_s": 5.89, "resistivity_times_mean_free_path_1e-16_ohm_m2": 27.5, "lowest_plasma_frequency_eV": 3.42, "highest_plasma_frequency_eV": 3.53, "resistivity_times_mean_free_path_along_best_axis_1e-16_ohm_m2": 27.3, "resistivity_times_mean_free_path_along_worst_axis_1e-16_ohm_m2": 27.8}, "ground_state": {"method": "r²SCAN", "program": "dft", "energy_above_hull_meV_per_atom": 91, "magnetic_order": "none"}, "notes_on_the_results": {"notes": ["The plasma frequency is 3.42 eV in the ab plane and 3.53 along c, with a root mean square of 3.46. On their own k-mesh, these sums have 0.27 states per eV and atom at the Fermi level.", "The resistivity times λ is 27.3 × 10⁻¹⁶ Ω m² in the ab plane and 27.8 along c, with a harmonic mean of 27.5."]}, "run_times": {"this_property": ["r²SCAN single point with band energies, 7 runs (12 atoms, 240 k-points): from 8 s (bands at 44 k-points) to 67 s (bands at 320 k-points) on 16 vCPUs (AMD EPYC), summing to 3.6 min.", "BoltzTraP2, band interpolation and Boltzmann transport, 4 runs (12 atoms, 5 bands): from 4 s (44 irreducible k-points) to 7 s (724 irreducible k-points) on 4 vCPUs (AMD EPYC), summing to 22 s.", "Together these used 59 vCPU-minutes."]}}